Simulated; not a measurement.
{"formula": "Cs2HgNpBr6", "space_group": "Pmmn", "property": "altermagnetism and spin splitting", "method": {"name": "r²SCAN+U (U = 1 eV on Np)", "program": "dft", "known_error": "Its classing of a given order agreed with a second analysis for all 137 antiferromagnets in our tests, so it is as sure as the calculated order and structure."}, "notes": ["These values belong to the calculated collinear order, which may well not be the real one, and another order would have others.", "The values leave out spin–orbit coupling.", "The remaining notes are on the crystal's structure and ground state.", "The moments on neptunium are the spins alone, without the orbital moment, which opposes the spin and is usually as large or larger. The real moments on neptunium, and their order, may be quite different, or they may vanish.", "r²SCAN+U can choose the wrong magnetic order, or give one to a crystal that really has none."], "caution": "The crystal's structure or ground state is in some doubt; see the notes after the results.", "values": {"is_altermagnet": false, "largest_spin_moment_within_a_sphere_μB": 2.99}, "structure": {"origin_choice": 2, "cell": {"a": 7.847, "b": 11.845, "c": 10.497}, "sites": [["Cs", "4e", 0.25, 0.0209, 0.1768], ["Hg", "2a", 0.25, 0.25, 0.6577], ["Np", "2b", 0.25, 0.75, 0.828], ["Br", "4e", 0.25, 0.5156, 0.8305], ["Br", "4f", 0.0054, 0.25, 0.3522], ["Br", "4f", 0.5048, 0.25, 0.9801]], "relaxed_in": "r²SCAN+U (U = 1 eV on Np)", "starting_structure": "a calculated one from the Alexandria database"}, "ground_state": {"method": "r²SCAN+U", "program": "dft", "energy_above_hull_meV_per_atom": 96, "magnetic_order": "antiferromagnetic", "kind_of_order_is_decided_in_this_method": false}, "notes_on_the_results": {"notes": ["In the calculated order, spins are parallel out to 7.97 Å, and opposed in all of the Np–Np pairs at 9.89 Å and in all at 10.50 Å. The real crystal's pattern can be another.", "It isn't an altermagnet, since a translation takes one spin's atoms to the other's, which makes the two spins' bands the same at every k-point. None of the orders that were searched is one.", "The remaining notes are on the crystal's structure and ground state.", "The magnetic order is undecided, since the lowest states are too close to rank with confidence. The spins lie 7.8 Å or more apart and hardly couple, so they would be paramagnetic at all but the lowest temperatures."]}}